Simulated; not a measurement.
{"property": "capture of carriers at a defect's level", "host": "β-Si₃N₄", "formula": "Si3N4", "space_group": "P6_3/m", "defect": "C on a site of Si next to a vacancy of Si", "symbol": "C_Si–v_Si", "level": "(-1/-2)", "series": ["Capture at the levels of C_Si–v_Si in β-Si₃N₄", "Capture at the (-1/-2) level of C_Si in β-Si₃N₄, alone and with a neighbouring defect", "Capture at the (-1/-2) level of v_Si in β-Si₃N₄, alone and with a neighbouring defect"], "method": "Every value is calculated by DFT, and not measured, in our plane-wave PAW DFT code. Each is under its method's name: the screened hybrid HSE06; DD-r²SCAN, which is r²SCAN with a share of 1/ε∞ = 0.248 of unscreened exact exchange; the middle-range hybrid HISS; or plain r²SCAN, whose gap is too narrow. The cell has 168 sites, on r²SCAN's lattice, with one mean-value k-point and smooth cutoffs centred on 480 eV (HSE06 and HISS) and 510 eV (DD-r²SCAN and r²SCAN). Each charge's start came from a search of many sites, shapes and spins in r²SCAN and HSE06, on an earlier build. HSE06 relaxed those starts. To find two states that a downhill path joins, one charge's structure is then given the other charge and relaxed. Each method relaxed both states at those spins, and followed each along the line through the minima, with closed shells kept unpolarised. Lower electronic states were searched for at both minima's structures, and not at the other points. The points take a looser SCF tolerance than the default, which moved a test's energy by under 0.2 meV. Where the carrier leaves its orbital on the defect, the difference of the two curves is extended as a straight line. Levels have Kumagai and Oba's correction (Phys. Rev. B 89, 195205), and count from that method's own band edges. The ions beyond the cell are added, as a second vibration that a point charge displaces, to the relaxation energies, Huang–Rhys factors, light, barriers and cross-sections. Cross-sections follow Alkauskas, Yan and Van de Walle (Phys. Rev. B 90, 075202), on each method's anharmonic curves. All take HSE06's electron–phonon coupling with the bands within 26 meV of the edge, uncorrected for the cell's charge, and a point charge's Sommerfeld factor at HSE06's harmonic mean mass. That analysis is by our own code. There is no spin–orbit coupling, dispersion term, vibrational entropy or narrowing of the gap by vibrations.", "lab_check": {"result": "This kind missed most of the marks that were set before it was compared with measurements. Only its levels passed. The figures are HSE06's, mostly for Si, Ge and GaN, and no gate oxide or silicon nitride was checked.", "levels": "Passed in HSE06 and DD-r²SCAN, and missed in the other two. 55 of 57 were found, and missed by 0.13 eV on average (10% of the gap), and by up to 0.67. DD-r²SCAN's missed by 0.13, HISS's by 0.18 and r²SCAN's by 0.28. Differences within a host missed by 0.14 eV, which is 90% of their mean size, though those over 0.2 eV had the right sign in 93% of pairs. The only three in oxides (Ga₂O₃ and ZnO) were all about 0.4 eV too shallow (34 to 71% of their depth). HSE06's gaps of GaN and AlN are 8% too narrow, and the other hybrids' 5 to 16% too wide. Oxides' gaps may be further off.", "relaxation_energies": "Missed. 20 were too large by 0.17 eV on average (53% of the measured mean), as an offset and not a factor, and the other hybrids' were larger still. In GaN about 0.07 eV of that comes from how the measured ones are defined. Changes within a host were good to 28%, and those over 0.1 eV had the right sign in 96% of pairs. Ten phonon energies were 37% too low, largely as they leave out the ions beyond the cell.", "light": "Missed. All 16 energies were too low, by 0.45 eV on average (17%; DD-r²SCAN's missed by 12% and HISS's by 11%) and by up to 1.3 in ZnO, though changes over 0.2 eV within a host all had the right sign. Ten widths in GaN were within 11% on average, but their order was unreliable.", "cross_sections": "Missed badly. 30 of 44 got a value. The 16 that release under three times their relaxation energy were off by a median factor of 10, and by up to 10⁵. The other 14 were off by a median factor of about 6,000, and by up to 10¹⁰ or more, nearly all too low, as were all 7 at attractive centres.", "barriers": "Missed. The cross-sections' own had a value for only 11, which missed by 0.02 eV on average, or as much as their size. Of the 16 classical barriers on the curves, 8 were under 0.1 eV, and the rest were 0.12 to 2.3 eV. So a high barrier or a small cross-section here doesn't show that the real capture is slow."}, "known_error": "A random sample, of 69 levels of 25 defects, was repeated in HSE06 in a cell about twice as large, at one k-point. In gaps over 2 eV the levels moved by 0.3% of the gap on average, the relaxation energies by 1.5% of their mean and the barriers by 5% of theirs. In narrower gaps those were 1.3%, 7% and 27%, the last mostly in a few cases. Cross-sections typically moved under twofold, but at worst by over 10⁵ (in Ge). By the later, fuller set of those repeats, about one in nine distances between the minima, and one in seven Huang–Rhys factors, moved by 10% or more. Searching 26 crossings in all coordinates changed their barriers by about 20% of their mean, and lowered 5 by over 0.1 eV. In a small cell, VASP's HSE06 repeated 172 sums of the two relaxation energies to 0.3% of their mean in the wider gaps, and to 0.5% in the narrower. In one more it ended in another electronic state, and was 55% higher. A barrier that rests on an extended curve is rough. Searching 61 defects again, with three times the random moves, found a lower state at 7 of their 183 stable charges (4%).", "definitions": "Q is the mass-weighted distance along the straight line from the higher charge's minimum (x = 0) to the lower's (x = 1). A charge's relaxation energy is its energy at the other's structure above its own minimum. Its phonon energy is from the cell's curvature along Q about that minimum, and its Huang–Rhys factor counts the phonons in its relaxation. A barrier on the curves is the least classical energy at which the two states meet, with the carrier at its band's edge. Tunnelling or a crossing off the line can make a real activation energy far lower, and a repulsive centre's field adds to it. Marcus's is (released − λ)²/4λ, for the mean relaxation energy λ, where the two are within twofold. A capture is inverted if it releases more than the final charge's relaxation energy. Light's energies are vertical ones, between the level and that band's edge. They're given where they lie in the gap and both charges keep the carrier on the defect, and don't show that it glows. A width is at half height, for a Gaussian. It takes one vibration along the line for all those in the cell, and so is narrower than they would give wherever soft and stiff ones both take part. A cross-section is for direct capture by many phonons alone, into one final structure, and is the coefficient over √(3kT/m), with the density-of-states mass. It leaves out capture through excited or hydrogen-like states, other vibrations, Auger capture and light, so a real one can be far larger. The carrier is taken to be in its band, though many oxides trap holes by themselves. A host's atom between the sites, with an empty site beside it, has sometimes just swung aside by about 1 Å, with its bonds whole. A small v is a vacancy.", "band_gap_eV": {"HSE06": 5.77, "DD-r²SCAN": 6.95, "HISS": 6.62, "r²SCAN": 4.99}, "level_above_valence_band_eV": {"HSE06": 2.28, "DD-r²SCAN": 2.8, "HISS": 2.7, "r²SCAN": 1.7}, "distance_between_the_minima_u½Å": {"HSE06": 1.35, "DD-r²SCAN": 1.33, "HISS": 1.31, "r²SCAN": 1.34}, "longest_move_of_an_atom_Å": {"HSE06": 0.12, "DD-r²SCAN": 0.12, "HISS": 0.12, "r²SCAN": 0.13}, "part_of_each_relaxation_energy_from_ions_beyond_the_cell_eV": 0.21, "states": [{"charge": -1, "net_spin_μB": 1, "structure_in_HSE06": "One Si lies between the sites, with 4 N at 1.73 to 1.82 Å. One C lies 0.78 Å from a 4-fold site of Si, with 3 N at 1.27 to 1.44 Å. A 4-fold site of Si is empty, 1.04 Å from the Si and 4.71 Å from the C. A 4-fold site of Si is empty, 2.22 Å from the Si and 3.08 Å from the C. The two empty sites are 3.00 Å apart. Those two atoms are 4.00 Å apart. Of the host's other atoms, these have drawn together: N–N from 2.91 to 1.37 Å.", "relaxation_energy_eV": {"HSE06": 1.04, "DD-r²SCAN": 1.13, "HISS": 1.18, "r²SCAN": 0.82}, "phonon_energy_meV": {"HSE06": 66, "DD-r²SCAN": 71, "HISS": 73, "r²SCAN": 63}, "Huang_Rhys_factor": {"HSE06": 14.0, "DD-r²SCAN": 15.0, "HISS": 15.0, "r²SCAN": 11.0}}, {"charge": -2, "net_spin_μB": 0, "structure_in_HSE06": "One Si lies between the sites, with 4 N at 1.74 to 1.79 Å. One C lies 0.78 Å from a 4-fold site of Si, with 3 N at 1.27 to 1.44 Å. A 4-fold site of Si is empty, 1.08 Å from the Si and 4.70 Å from the C. A 4-fold site of Si is empty, 2.13 Å from the Si and 3.08 Å from the C. The two empty sites are 3.00 Å apart. Those two atoms are 3.93 Å apart. Of the host's other atoms, these have drawn together: N–N from 2.91 to 1.52 Å.", "relaxation_energy_eV": {"HSE06": 1.14, "DD-r²SCAN": 1.21, "HISS": 1.25, "r²SCAN": 1.06}, "phonon_energy_meV": {"HSE06": 64, "DD-r²SCAN": 68, "HISS": 70, "r²SCAN": 62}, "Huang_Rhys_factor": {"HSE06": 16.0, "DD-r²SCAN": 16.0, "HISS": 16.0, "r²SCAN": 15.0}}], "electron_capture": {"reaction": "C_Si–v_Si(-1) + e⁻ → C_Si–v_Si(-2)", "centre": "repulsive", "energy_released_eV": {"HSE06": 3.49, "DD-r²SCAN": 4.15, "HISS": 3.92, "r²SCAN": 3.29}, "Marcus's_barrier_eV": {"HSE06": 1.32, "DD-r²SCAN": 1.9, "HISS": 1.51, "r²SCAN": 1.48}, "emitted_light_eV": {"HSE06": 2.35, "DD-r²SCAN": 2.94, "HISS": 2.67, "r²SCAN": 2.23}, "its_width_at_0_K_eV": {"HSE06": 0.71, "DD-r²SCAN": 0.74, "HISS": 0.75, "r²SCAN": 0.68}, "absorbed_light_that_frees_the_carrier_eV": {"HSE06": 4.53, "DD-r²SCAN": 5.28, "HISS": 5.1, "r²SCAN": 4.11}, "doubts_on_the_cross_section": "In HSE06 the capture releases over three times its relaxation energy, where one vibration gives far too little, and other routes usually take over. The coupling along the line is very weak, as it is where symmetry forbids it, so other vibrations, or a band just past the edge, may carry the capture.", "direct_multiphonon_cross_section_at_300_K_cm²": {"HSE06": "under 1e-24", "DD-r²SCAN": "under 1e-24", "HISS": "under 1e-24", "r²SCAN": "under 1e-24"}, "in_HSE06": {"coupling_eV_per_u½Å": 0.0025, "coupling_taken_at": "C_Si–v_Si(-2)", "Sommerfeld_factor_at_300_K": 0.0019}}, "hole_capture": {"reaction": "C_Si–v_Si(-2) + h⁺ → C_Si–v_Si(-1)", "centre": "attractive", "energy_released_eV": {"HSE06": 2.28, "DD-r²SCAN": 2.8, "HISS": 2.7, "r²SCAN": 1.7}, "barrier_rests_on_an_extended_curve_in": "HSE06, DD-r²SCAN, HISS and r²SCAN", "barrier_on_the_curves_eV": {"r²SCAN": "0.2 to 0.4, by where the extension begins"}, "Marcus's_barrier_eV": {"HSE06": 0.32, "DD-r²SCAN": 0.57, "HISS": 0.46, "r²SCAN": 0.15}, "emitted_light_eV": {"HSE06": 1.24, "DD-r²SCAN": 1.68, "HISS": 1.52, "r²SCAN": 0.88}, "its_width_at_0_K_eV": {"HSE06": 0.61, "DD-r²SCAN": 0.65, "HISS": 0.69, "r²SCAN": 0.47}, "absorbed_light_that_frees_the_carrier_eV": {"HSE06": 3.42, "DD-r²SCAN": 4.01, "HISS": 3.95, "r²SCAN": 2.76}, "doubts_on_the_cross_section": "An attractive centre often captures much faster through its hydrogen-like states.", "direct_multiphonon_cross_section_at_300_K_cm²": {"HSE06": 1.1e-17, "DD-r²SCAN": 2.2e-19, "HISS": 2.3e-18}, "its_range_among_the_hybrids_in_decades": 1.7, "in_HSE06": {"coupling_eV_per_u½Å": 0.0088, "coupling_taken_at": "C_Si–v_Si(-1)", "Sommerfeld_factor_at_300_K": 41.0, "coefficient_at_300_K_cm³_per_s": 1.3e-10, "cross_section_cm²": {"150 K": 1.5e-17, "450 K": 1.5e-17}, "its_activation_energy_near_300_K_eV": 0.01}}, "agreement_between_methods": {"the_level_lies": {"in the gap's lower half": "HSE06, DD-r²SCAN, HISS and r²SCAN"}, "the_lower_barrier_on_the_curves_is": {"the hole's": "HSE06, DD-r²SCAN and HISS"}, "the_electron's_capture_is": {"inverted": "HSE06, DD-r²SCAN, HISS and r²SCAN"}, "the_hole's_capture_is": {"inverted": "HSE06, DD-r²SCAN, HISS and r²SCAN"}, "range_of_λ_among_the_hybrids_as_percent_of_its_mean": 11}, "atoms_in_HSE06": {"orbital_that_takes_the_carrier": "By Löwdin's projections at x = 0.5 and one k-point, which can make like atoms differ, it has 42% on N8 (mostly p), 33% on N10 (mostly p) and 7% on N7 (mostly p), and 2% on the half of the atoms that is furthest from the defect.", "bonds_and_near_distances_that_change_most_Å_from_-1_to_-2": ["N8–N7 2.736 → 2.888", "N8–N10 1.369 → 1.519", "Si3–N8 1.854 → 1.759", "N8–N9 3.491 → 3.397", "Si4–N10 1.833 → 1.750", "Si1–N8 1.824 → 1.742", "Si2–N10 1.830 → 1.751", "N8–N1 3.114 → 3.057", "Si1–N4 1.754 → 1.789"], "columns": "atom | place at x = 0, in Å from the defect's middle | move to x = 1, in Å | moments at x = 0 and 1, in μB | Bader charges likewise", "nearest_atoms": ["Si1 | 0.10 -1.05 0.69 | 0.01 0.09 -0.02 | 0.02 0.00 | 3.15 3.16", "C1 | -0.88 1.52 -2.22 | 0.00 0.00 0.01 | 0.00 0.00 | 1.54 1.55", "N1 | -0.65 2.11 -1.12 | -0.03 0.01 0.00 | 0.00 0.00 | -1.73 -1.73", "N2 | -1.57 0.27 -2.22 | -0.02 0.01 0.00 | 0.00 0.00 | -1.90 -1.91", "N3 | -0.50 2.06 -3.49 | 0.00 0.00 0.00 | 0.00 0.00 | -1.90 -1.91", "N4 | 0.06 -1.97 2.18 | 0.00 0.04 -0.01 | 0.00 0.00 | -2.38 -2.37", "N6 | -1.43 -0.18 0.75 | -0.04 0.02 0.00 | 0.01 0.00 | -2.36 -2.37", "N7 | 2.62 -2.29 0.75 | 0.01 -0.07 0.00 | 0.04 0.00 | -2.28 -2.31", "N8 | 1.39 0.03 -0.03 | -0.06 0.08 0.05 | 0.42 0.00 | -1.20 -1.57", "N9 | -0.13 2.15 2.29 | -0.01 0.01 0.01 | 0.00 0.00 | -2.31 -2.31", "N10 | 1.47 -0.07 -1.39 | -0.06 0.04 -0.10 | 0.34 0.00 | -1.25 -1.58", "Si2 | 0.99 -1.73 -2.01 | 0.04 0.06 0.02 | 0.02 0.00 | 3.17 3.18", "Si3 | 2.90 0.82 0.70 | -0.09 -0.04 -0.02 | 0.03 0.00 | 3.17 3.17", "Si4 | 2.92 0.82 -2.05 | -0.07 -0.03 0.00 | 0.02 0.00 | 3.17 3.18"]}, "curves_in_HSE06": {"columns": "x | Q in u½Å | the cell's energy in eV above its own minimum, of C_Si–v_Si(-1) | of C_Si–v_Si(-2). Brackets mark a point that the curve leaves out, as one charge's electrons are changing their state there or before it, and a dash one that wasn't obtained.", "points": ["-1.50 | -2.02 | 2.627 | 6.222", "-1.13 | -1.53 | 1.421 | 4.469", "-0.76 | -1.03 | 0.618 | 3.014", "-0.39 | -0.53 | 0.154 | 1.839", "0.00 | 0.00 | 0.000 | 0.935", "0.25 | 0.34 | 0.058 | 0.521", "0.50 | 0.67 | 0.226 | 0.229", "0.75 | 1.01 | 0.491 | 0.057", "1.00 | 1.35 | 0.836 | 0.000", "1.39 | 1.88 | (1.334) | 0.137", "1.82 | 2.46 | – | 0.596", "2.26 | 3.06 | – | 1.395", "2.73 | 3.69 | – | 2.591"]}, "host_crystal": {"primitive_cell_Å": ["0.0000 0.0000 -2.9061", "3.8027 -6.5865 0.0000", "-7.6055 0.0000 0.0000"], "supercell_matrix": [[0, 2, 1], [0, 1, -1], [-4, -1, 0]], "nearest_image_Å": 13.2, "means_over_directions_in_r²SCAN": {"optical_permittivity": 4.02, "static_permittivity": 7.75, "mean_longitudinal_optical_phonon_meV": 130}, "masses_of_one_band_and_valley_in_HSE06": {"electron": {"density_of_states": 0.71, "harmonic_mean": 0.47}, "hole": {"density_of_states": 1.0, "harmonic_mean": 0.96}}}, "run_times": ["HSE06 relaxation and search for lower electronic states in our DFT code, 3 runs (167 atoms): 16 to 25 s each on one H100.", "HSE06 in our DFT code: both charges' relaxations, the points of both curves, and the searches for lower electronic states (167 atoms): 120 s on one H100.", "HSE06 relaxation of the perfect supercell, and band edges in the primitive cell, in our DFT code (168 atoms): 27 s on one H200.", "HSE06 electron–phonon couplings with the band edges in our DFT code (167 atoms): 102 s on one H100.", "DD-r²SCAN in our DFT code: both charges' relaxations, the points of both curves, and the searches for lower electronic states (167 atoms): 182 s on one H100.", "DD-r²SCAN relaxation of the perfect supercell, and band edges in the primitive cell, in our DFT code (168 atoms): 17 s on one H200.", "HISS in our DFT code: both charges' relaxations, the points of both curves, and the searches for lower electronic states (167 atoms): 161 s on one H100.", "HISS relaxation of the perfect supercell, and band edges in the primitive cell, in our DFT code (168 atoms): 37 s on one H200.", "r²SCAN in our DFT code: both charges' relaxations, the points of both curves, and the searches for lower electronic states (167 atoms): 711 s on 32 vCPUs (Intel Xeon Platinum 8488C).", "r²SCAN relaxation of the perfect supercell, and band edges in the primitive cell, in our DFT code (168 atoms): 12 s on 32 vCPUs (AMD EPYC)."]}